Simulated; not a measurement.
{"formula": "C23H22O5", "space_group": "P1", "property": "relaxed structure and formation energy", "method": {"name": "r²SCAN+rVV10", "program": "dft", "known_error": "On molecular and organic crystals with hydrogen in our tests, none with a Hubbard U, it put 14 formation energies 0.1 eV per atom below their measured enthalpies, and made volumes 5% too small, on average. Its competing phases and elements may have used any of our builds. Put on one zero, their energies agreed within 0.13 meV per atom in nine of ten, but about one magnetic run in fifty ended in another state."}, "notes": ["The hull is built from a list of measured and predicted phases of these elements, in the same method. Most of those were relaxed by a learned potential and then loosely by DFT, which in a few left the potential's cell as it was.", "The formation energy leaves out zero-point energy, which matters with so much hydrogen.", "The cohesive energy is relative to free atoms, and not to free molecules.", "An organic compound can lie far above the hull and still keep, since its bonds change only over high barriers.", "The groups are judged by their atoms' distances, and leave out bonds to metals.", "A label such as C1 counts that element's sites, in the structure's order.", "The formation energy is relative to graphite, H₂ molecules and O₂ molecules.", "Our list of phases has no other structure of this formula, so none was compared.", "In a crystal of molecules, the gap in r²SCAN+rVV10 was typically 35 to 45% narrower than by G₀W₀ in our tests."], "structure": {"cell": {"a": 7.644, "b": 8.093, "c": 7.914, "alpha": 70.4, "beta": 78.35, "gamma": 74.2}, "sites": [["C", "1a", 0, 0, 0], ["C", "1a", -0.0049, 0.0678, 0.5513], ["C", "1a", 0.0286, 0.3684, 0.387], ["C", "1a", 0.046, 0.6742, 0.2863], ["C", "1a", 0.091, 0.1987, 0.5094], ["C", "1a", 0.1258, 0.6387, 0.9749], ["C", "1a", 0.1867, 0.7899, 0.2411], ["C", "1a", 0.1947, 0.9029, 0.0395], ["C", "1a", 0.2581, 0.7639, 0.9319], ["C", "1a", 0.334, 0.0187, -0.0057], ["C", "1a", 0.5188, 0.4382, 0.7198], ["C", "1a", 0.5217, 0.1491, 0.3185], ["C", "1a", 0.5805, 0.9854, 0.4488], ["C", "1a", 0.6122, 0.287, 0.269], ["C", "1a", 0.7008, 0.4265, 0.7742], ["C", "1a", 0.7345, 0.9612, 0.5268], ["C", "1a", 0.7715, 0.2667, 0.3452], ["C", "1a", 0.8255, 0.5797, 0.1647], ["C", "1a", 0.8333, 0.0982, 0.4742], ["C", "1a", 0.8728, 0.4055, 0.3009], ["C", "1a", 0.8839, 0.8906, 0.0385], ["C", "1a", 0.9372, 0.1956, 0.9193], ["C", "1a", 0.9628, 0.6967, 0.1169], ["H", "1a", 0.0304, 0.5373, 0.8317], ["H", "1a", 0.0383, 0.9372, 0.6468], ["H", "1a", 0.1526, 0.8782, 0.3268], ["H", "1a", 0.1928, 0.4989, 0.0383], ["H", "1a", 0.2124, 0.1793, 0.5707], ["H", "1a", 0.2688, 0.834, 0.7871], ["H", "1a", 0.2913, 0.12, 0.0654], ["H", "1a", 0.3218, 0.7024, 0.2663], ["H", "1a", 0.3528, 0.0892, 0.85], ["H", "1a", 0.3952, 0.6872, 0.9633], ["H", "1a", 0.4003, 0.1692, 0.2571], ["H", "1a", 0.4653, 0.932, 0.0331], ["H", "1a", 0.4242, 0.3888, 0.8379], ["H", "1a", 0.4565, 0.5775, 0.6524], ["H", "1a", 0.5044, 0.8804, 0.4876], ["H", "1a", 0.5348, 0.3592, 0.6276], ["H", "1a", 0.5604, 0.413, 0.1721], ["H", "1a", 0.6888, 0.5029, 0.8681], ["H", "1a", 0.7426, 0.9365, 0.0126], ["H", "1a", 0.7835, 0.8381, 0.6307], ["H", "1a", 0.7987, 0.473, 0.6573], ["H", "1a", 0.935, 0.7096, 0.3883], ["O", "1a", 0.0237, 0.3077, 0.9038], ["O", "1a", 0.062, 0.6512, 0.815], ["O", "1a", 0.1316, 0.4879, 0.3628], ["O", "1a", 0.6889, 0.6322, 0.0856], ["O", "1a", 0.7735, 0.2385, 0.8618]], "relaxed_in": "r²SCAN+rVV10", "before_relaxation": {"source": "a measured one from the Crystallography Open Database", "space_group": "P1", "cell": {"a": 7.751, "b": 8.138, "c": 8.426, "alpha": 69.56, "beta": 79.67, "gamma": 74.03}, "sites": [["C", "1a", 0, 0, 0], ["C", "1a", 0.0022, 0.0742, 0.5527], ["C", "1a", 0.0327, 0.3717, 0.3858], ["C", "1a", 0.0455, 0.6793, 0.2796], ["C", "1a", 0.0949, 0.2045, 0.5095], ["C", "1a", 0.1284, 0.6371, 0.9926], ["C", "1a", 0.1804, 0.7968, 0.2377], ["C", "1a", 0.1923, 0.904, 0.0461], ["C", "1a", 0.258, 0.7616, 0.9528], ["C", "1a", 0.3287, 0.0212, 0.0026], ["C", "1a", 0.5306, 0.4398, 0.7115], ["C", "1a", 0.5393, 0.1442, 0.325], ["C", "1a", 0.5988, 0.9848, 0.4552], ["C", "1a", 0.6284, 0.2807, 0.2731], ["C", "1a", 0.7049, 0.4281, 0.7706], ["C", "1a", 0.7477, 0.9642, 0.5294], ["C", "1a", 0.7836, 0.2647, 0.3471], ["C", "1a", 0.8348, 0.5778, 0.1644], ["C", "1a", 0.8449, 0.1, 0.4773], ["C", "1a", 0.8827, 0.4043, 0.3008], ["C", "1a", 0.8887, 0.8913, 0.035], ["C", "1a", 0.9381, 0.1972, 0.919], ["C", "1a", 0.9682, 0.6959, 0.1172], ["H", "1a", 0.0413, 0.5575, 0.8478], ["H", "1a", 0.0435, 0.9647, 0.6344], ["H", "1a", 0.1435, 0.88, 0.3033], ["H", "1a", 0.1915, 0.5123, 0.0465], ["H", "1a", 0.1988, 0.1843, 0.5608], ["H", "1a", 0.27, 0.8224, 0.8311], ["H", "1a", 0.2922, 0.1048, 0.0659], ["H", "1a", 0.2981, 0.7218, 0.2686], ["H", "1a", 0.3342, 0.0864, 0.883], ["H", "1a", 0.376, 0.6898, 0.9862], ["H", "1a", 0.4379, 0.1576, 0.273], ["H", "1a", 0.4454, 0.9461, 0.0314], ["H", "1a", 0.4498, 0.3949, 0.8079], ["H", "1a", 0.4784, 0.5632, 0.6519], ["H", "1a", 0.5364, 0.8936, 0.4905], ["H", "1a", 0.5514, 0.369, 0.6367], ["H", "1a", 0.5854, 0.386, 0.1873], ["H", "1a", 0.6857, 0.4992, 0.8463], ["H", "1a", 0.7692, 0.9338, 0.01], ["H", "1a", 0.7865, 0.8586, 0.6165], ["H", "1a", 0.7878, 0.4734, 0.6743], ["H", "1a", 0.9466, 0.7184, 0.3585], ["O", "1a", 0.0186, 0.3077, 0.9067], ["O", "1a", 0.0681, 0.6515, 0.8383], ["O", "1a", 0.133, 0.4938, 0.3593], ["O", "1a", 0.7009, 0.6258, 0.0881], ["O", "1a", 0.7778, 0.24, 0.8592]]}}, "values": {"formation_energy_eV_per_atom": -0.212, "energy_above_hull_meV_per_atom": 186, "cohesive_energy_eV_per_atom": 5.07, "band_gap_eV": 2.72, "gap_is_direct": true, "least_direct_gap_eV": 2.72, "density_g_per_cm3": 1.43, "volume_Å3_per_atom": 8.81, "magnetic_order": "none", "covalent_groups_of_non_metals_per_formula_unit": {"C23H22O5": 1}, "dimensions_of_bonding": 0, "is_polar": true, "nearest_neighbours_Å": {"H–O": 0.98, "C–H": 1.08, "C–O": 1.22, "C–C": 1.34}, "neighbours": {"C1, C17 and C20": "3 C at 1.34 to 1.52 Å", "C2, C5, C12, C13, C14, C16 and C21": "1 H at 1.08 to 1.09 Å and 2 C at 1.34 to 1.48 Å (C–C–C 116 to 122°)", "C3 and C18": "1 O at 1.23 to 1.35 Å and 2 C at 1.40 to 1.51 Å", "C4 and C6": "1 H at 1.10 Å, 1 O at 1.41 to 1.44 Å and 2 C at 1.53 to 1.58 Å", "C7 and C9": "2 H at 1.09 Å (107 to 108° apart) and 2 C at 1.53 to 1.55 Å (C–C–C 110 to 112°)", "C8 and C23": "4 C at 1.48 to 1.58 Å", "C10 and C11": "3 H at 1.09 Å and 1 C at 1.51 to 1.52 Å", "C15": "2 H at 1.09 Å (108° apart), 1 O at 1.45 Å and 1 C at 1.51 Å (O–C–C 107°)", "C19": "3 C (2 at 1.41 and 1 at 1.43 Å)", "C22": "2 O at 1.22 and 1.34 Å (123° apart) and 1 C at 1.48 Å", "H1": "1 O at 0.98 Å, facing 1 O at 1.76 Å (O–H···O 163°)", "H2, H3, H4, H5, H6, H7, H8, H9, H10, H11, H12, H13, H14, H15, H16, H17, H18, H19, H20, H21 and H22": "1 C at 1.08 to 1.10 Å", "O1 and O4": "1 C at 1.22 to 1.23 Å", "O2": "1 H at 0.98 Å and 1 C at 1.41 Å", "O3 and O5": "2 C at 1.34 to 1.45 Å (116 to 117° apart)"}, "lowest_mixture_of_other_formulas": [{"formula": "C", "share_of_atoms": 0.4}, {"formula": "CH4", "space_group": "I-43m", "share_of_atoms": 0.3, "formation_energy_eV_per_atom": -0.258, "structure_is_from": "the Materials Project"}, {"formula": "H2O", "space_group": "R-3", "share_of_atoms": 0.3, "formation_energy_eV_per_atom": -1.067, "structure_is_from": "the Materials Project"}], "energy_above_that_mixture_meV_per_atom": 186}, "measured": ["Measured at 291 K: a = 7.751 Å, b = 8.138 Å, c = 8.426 Å, α = 69.56°, β = 79.67° and γ = 74.03° (Li et al., Chemical Science, 2012; COD 1515178). The relaxed volume is 7.6% smaller. In the measured cell, the relaxed fractional coordinates put every atom but H within 0.18 Å of its measured place, and every H within 0.33 Å. A measured place of H is often rough, above all where it was found with X-rays, which hardly see H and put it too near the atom that it is bonded to."], "notes_on_the_results": {"notes": ["DFT reaches this structure both by itself and after a learned potential has taken the relaxation's first steps. No distortion of lower symmetry was looked for, except any that an order of spins or orbitals brings, so the crystal may be unstable against one.", "Its volume ends 8% smaller and its cell's c ends 6% shorter than in the measured structure from which it began. The calculation leaves out thermal and zero-point expansion.", "The strongest bonds, judged by their lengths, form separate C₂₃H₂₂O₅ groups, and the shortest contact between those is H–O at 1.76 Å. Between atoms other than H it is O–O at 2.71 Å.", "No moments survive from a start with parallel spins.", "The band gap is direct, at the zone-boundary point k = (0, 0, 0.5). Here k is in the reciprocal axes of the conventional cell."]}, "run_times": {"relaxation_and_ground_state": ["The learned potential PET-MAD, first guess at the structure, which DFT may not use (50 atoms): 65 s on 4 vCPUs (AMD EPYC).", "r²SCAN+rVV10 single point, 2 runs (50 atoms, 3×3×3 k-mesh, spin-polarised): 16 to 17 s each on 16 vCPUs (AMD EPYC).", "r²SCAN+rVV10 relaxation, 5 runs (50 atoms): from 12 s (3×3×3 k-mesh, 2 steps) to 39 s (3×3×3 k-mesh, 13 steps) on 16 vCPUs (AMD EPYC), summing to 2.1 min.", "r²SCAN+rVV10 single point with band energies, 2 runs (50 atoms, 3×3×3 k-mesh): 14 s (bands at 7 k-points) and 30 s (bands at 104 k-points) on 16 vCPUs (AMD EPYC).", "Together these used 59 vCPU-minutes."]}}